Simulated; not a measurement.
{"title": "A matched pair for the selective deposition of Mo: MoCl₅, with SiMe₂(NMe₂)₂ as the inhibitor, on Cu(111) and on SiO₂", "precursor": "MoCl₅ [molybdenum pentachloride]", "inhibitor": "SiMe₂(NMe₂)₂ [bis(dimethylamino)dimethylsilane]", "co-reactant": "H₂ [hydrogen]", "series": ["Selective deposition: MoCl₅ [molybdenum pentachloride], after SiMe₂(NMe₂)₂ [bis(dimethylamino)dimethylsilane], on two surfaces. The first is each member in turn, and the second is amorphous SiO₂ with 4.1 OH per nm²", "Selective deposition: each precursor, after SiMe₂(NMe₂)₂ [bis(dimethylamino)dimethylsilane], on two surfaces. The first is bare Cu(111), and the second is amorphous SiO₂ with 4.1 OH per nm²", "Selective deposition: MoCl₅ [molybdenum pentachloride], after each inhibitor, on two surfaces. The first is bare Cu(111), and the second is amorphous SiO₂ with 4.1 OH per nm²"], "method": "Plane-wave PAW DFT, on periodic slabs. Learned potentials quenched any glass and proposed the poses and paths, and r²SCAN+rVV10 refined the lowest, so it gives the structures, bond lengths and charges. The other functionals' energies are single points on those structures, with hybrids only where the slab has a gap. A lower pose or path may exist, and only a few sorts of first reaction were searched. On a layer those were up to three sorts at what is left of the surface, and one attack on the inhibitor.", "known_errors": "Such calculations failed our test of whether they predict a measured selectivity. A kinetic rule, which we fixed beforehand, turned their energies into a call of growth on one surface, on the other, or with no selectivity. It was right for 22 of 50 published cases (44%), where always saying “no selectivity” is right for 25. Of the 25 selective cases it got 6 and had 3 backwards, and it called 9 of the other 25 selective. Where all the functionals agreed it was right for 19 of 38. On 24 further cases it got 11, as does that same guess. This tests the slabs, the energies and that rule together, and says nothing of any one energy's accuracy. The simpler comparisons of rates that are given here weren't tested themselves, and neither they nor the methods' agreement should be read as a forecast of whether or where a film grows. Each surface is one small, ideal patch, which is taken to stay as it is. A rate is that of the most reactive site that was found, however scarce, so a face with few such sites can seem as reactive as one with many. Steps, grain boundaries, dirt, later reactions, the precursor's decomposition in the gas and the growth of nuclei are left out, so a ratio of first steps' rates isn't a film's selectivity. This method's transition states missed our check against measurements: r²SCAN+rVV10 put 18 of 19, mostly of small molecules on silicon and metals, lower against the gas than experiments do, and was off by 0.38 eV on average (76% of their mean size, or 3.7 decades in a rate at 250 °C), and rev-vdW-DF2 by 0.30 eV (59%). A second check judged r²SCAN+rVV10's mean errors by pass marks that we fixed beforehand. Its measurements are mostly of small molecules, and its desorptions mostly of weakly bound ones, near 200 K. The 55 free-energy barriers to desorption from metals were 22% off, mostly too high, which passes, but is no better than guessing one value for all (rev-vdW-DF2 was 30% off, mostly too low, and misses). Without Au and Ag r²SCAN+rVV10's error is 32%, which would miss. The 31 on bare oxides and graphite were 18% off, which passes (rev-vdW-DF2 was 29% off, and misses). The 20 prefactors of desorption were 1.5 decades off, mostly too high, which only just passes, but is no better than guessing one value for all. The 16 free-energy barriers to a first reaction on metals were 26% off, mostly too low, which misses (rev-vdW-DF2 was 26% off, mostly too low, and misses). The 14 free-energy barriers to a layer's decomposition on metals were 51% off, mostly too high, which misses, and is no better than guessing one value for all (rev-vdW-DF2 was 50% off, and misses). The worst was four times too high, in a perfect layer that left its fragments no free site, and 3 more layers gave no value. The 10 chances that a precursor reacts at a collision were 4.2 decades off, too high in 8, which misses, and is no better than guessing one value for all (rev-vdW-DF2 was 4.0 decades off, too high in 8, and misses). About half of those references are our estimates from the dose that saturates a face, whereas the calculation is for its best site. The 12 chances that H₂ or CH₄ reacts at a collision with a metal were 1.6 decades off, too high in 12, which passes (rev-vdW-DF2 was 1.0 decades off, too high in 10, and passes). The 43 full layers' densities were 27% off, which misses. On metals the outcome was right for 42 of 43 molecules that react on heating, and 18 of 27 that leave whole, which misses. Another 5 of its slowest cases hadn't ended. No rate was checked for a precursor of Mo, Ru or Hf, on a native oxide, or for any precursor on a layer. The SiO₂ slab isn't in its lowest form. The values here count from the slab as it was prepared, unless they say otherwise.", "definitions": "Energies are electronic ones, in eV, with no zero-point term. A binding energy, a top and a reaction energy count from the surface and the molecule apart, and are negative where they lie lower. A reaction's top is its highest saddle, or what stands in for one, and its products may lie higher still. Its barrier is that top above the whole molecule's bound state, as it's given. No barrier was searched between that state and the gas or a path's start, so the desorption barrier is taken as the binding's size. A reaction's values are those of the site where its path was followed, and its product may lie lower at another. A table of the fastest reaction's rates takes each method's own fastest at each temperature. But on a layer each reaction's way in from the gas was followed too, and gives the top where it's the harder step. A layer's loss counts from the intact layer, with any co-reactant apart. It's that of one of the better-held molecules, so a weaker one may go sooner, and the last ones later. A method that has no value for it is given r²SCAN+rVV10's in the fates. Those and the uptakes are a freshly dosed layer's, before any co-reactant. A star marks what is bound to the surface, and ·H a molecule or ligand that has taken up a hydrogen.", "rates": {"about": "Rates are by transition-state theory, from each named method's energies on r²SCAN+rVV10's structures, with a value for each temperature. The spread is the range of the methods' logarithms. rev-vdW-DF2 and optB88-vdW are close kin, so their agreement shows little. Gases are ideal, with their translation, rigid rotation, symmetry number and spin. Calculated vibrations are r²SCAN+rVV10's harmonic ones, of the whole molecule and of the surface's light atoms that it engages. A small imaginary one counts as real, and any under 50 cm⁻¹ is raised to that. Vibrations from the clean face are r²SCAN+rVV10's harmonic ones for the same sort of state without the inhibitor, so they leave out any entropy that crowding takes. Estimated vibrations come from a rule of ours, which turns a gas's rigid motions into soft vibrations and is fitted to calculated ones, so their prefactors are only typical ones. On 919 calculated states, most of them outside that fit, it misses the free energy's thermal part by 12% on average (about 13-fold in a rate at 280 °C), and by far more with bulky ligands, so it's shifted to match a like calculated state where there is one. Every site is taken to cover 0.2 nm², to match the calculated one, to ignore its neighbours and to trap each molecule that strikes it while it's empty. Desorption follows from that by detailed balance. “At once” marks a constant over kT/h, about 10¹³ s⁻¹, where this theory fails and no spread is given. A reaction's rate is how fast an unreacted site is converted for good, if that were its only reaction. A product can fall back until its by-product leaves, or until a further step uses it up, which is assumed to take a second. Only the time that a site spends unreacted is counted, so a rate can exceed that step's. A layer's group that leaves as a molecule counts as lost only once it's in the gas. An H atom that splits off an arriving molecule on a metal is assumed not to return. The rate includes the wait for a molecule, so it can't exceed the collisions, and methods that all reach that limit may still differ on the barrier. Tunnelling, other conformers and a weakly bound molecule's free gliding are left out, so the spread isn't the whole error. These are single steps on an ideal face, and not rates of growth.", "celsius": [250, 400, 550], "pressures_Pa": {"precursor": 10, "inhibitor": 100, "co-reactant": 100}}, "surfaces": {"Cu(111)": {"is": "bare Cu(111)", "work_function_eV": {"r²SCAN+rVV10": 4.93}}, "SiO₂": {"is": "amorphous SiO₂ with 4.1 OH per nm²", "note": "This is one patch of 1.5 nm² of one glass, whose sites differ from each other and from other patches'. It has strained small rings, and hollows about 5 Å deep.", "slab's_band_edges_from_the_vacuum_eV": {"r²SCAN+rVV10": {"highest_filled": -8.15, "lowest_empty": -1.93}, "HSE06-D3(BJ)": {"highest_filled": -9.09, "lowest_empty": -1.75}}}}, "precursor_on_the_clean_surfaces": {"Cu(111)": {"cell": "0.88 nm², 64 atoms before the gas, 4×4 k-points and 510 eV", "whole_molecule": {"held_by": "3 bonds between its Mo and the face's Cu and 6 bonds between its Cl and the face's Cu", "shortest_distances_Å": {"its Mo to the face's Cu": 2.61, "its Cl to the face's Cu": 2.32}, "its_most_stretched_bond": "Mo–Cl, by 14%", "bader_charge_of_the_bound_molecule_e": -1.17, "binding_energy_eV": {"r²SCAN+rVV10": -3.84, "rev-vdW-DF2": -2.63, "optB88-vdW": -2.68, "spread": "1.21 eV (32%)"}, "vibrations": "calculated", "desorption": {"log10_prefactor_per_second_at_400_C": 17.2, "log10_rate_constant_per_second": {"r²SCAN+rVV10": [-18.5, -10.5, -5.5], "rev-vdW-DF2": [-6.9, -1.5, 1.9], "optB88-vdW": [-7.4, -1.9, 1.6], "spread": [11.6, 9.0, 7.4]}}}, "fastest_reaction_by_r²SCAN+rVV10_at_400_C": {"equation": "MoCl₅ → MoCl₄* + Cl*", "doubts": ["Some of these results are doubtful; see the notes after them."], "sort": "scission of its Mo–Cl bond", "lengths_at_its_top_Å": {"Mo–Cl, parting": 3.39}, "bader_charge_of_the_gas's_atoms_at_its_end_e": -1.53, "barrier_eV": {"r²SCAN+rVV10": 0.26, "rev-vdW-DF2": 0.24, "optB88-vdW": 0.24, "spread": "0.02 eV (8%)"}, "top_eV": {"r²SCAN+rVV10": -3.57, "rev-vdW-DF2": -2.39, "optB88-vdW": -2.44, "spread": "1.18 eV (33%)"}, "reaction_energy_eV": {"r²SCAN+rVV10": -4.16, "rev-vdW-DF2": -2.82, "optB88-vdW": -2.86, "spread": "1.34 eV (32%)"}, "vibrations": "calculated", "log10_prefactor_per_second_at_400_C": 12.7, "notes_on_the_results": {"doubts": ["By r²SCAN+rVV10 at 400 °C its product mostly falls back, so its rate rests on the assumed further step, and would be higher if that is quicker, as when its parts move apart on the metal or one of them desorbs."]}}, "log10_rate_of_the_fastest_reaction_per_site_per_second": {"r²SCAN+rVV10": [3.0, 2.3, 1.9], "rev-vdW-DF2": [1.7, 1.3, 1.0], "optB88-vdW": [1.6, 1.2, 1.0], "spread": [1.4, 1.1, 0.9]}}, "SiO₂": {"cell": "1.45 nm², 101 atoms before the gas, 1×1 k-points and 540 eV", "whole_molecule": {"held_by": "1 bond between its Mo and the face's O and 1 hydrogen bond between its Cl and the face's H", "shortest_distances_Å": {"its Mo to the face's O": 2.28, "its Cl to the face's H": 2.11}, "bader_charge_of_the_bound_molecule_e": -0.04, "binding_energy_eV": {"r²SCAN+rVV10": -1.08, "rev-vdW-DF2": -0.9, "optB88-vdW": -1.18, "HSE06-D3(BJ)": -1.15, "spread": "0.28 eV (26%)"}, "vibrations": "calculated", "desorption": {"log10_prefactor_per_second_at_400_C": 17.6, "log10_rate_constant_per_second": {"r²SCAN+rVV10": [8.3, 10.4, 11.7], "rev-vdW-DF2": [10.0, 11.7, 12.8], "optB88-vdW": [7.4, 9.7, 11.1], "HSE06-D3(BJ)": [7.6, 9.9, 11.3], "spread": [2.6, 2.0, 1.7]}}}, "fastest_reaction_by_r²SCAN+rVV10_at_400_C": {"equation": "O–H* + MoCl₅ → O–MoCl₄* + HCl", "doubts": ["Some of these results are doubtful; see the notes after them."], "sort": "exchange of its Cl with the face's O–H", "lengths_at_its_top_Å": {"O–H, parting": 1.83, "H–Cl, forming": 1.31, "Mo–O, forming": 1.96}, "barrier_eV": {"r²SCAN+rVV10": 0.66, "rev-vdW-DF2": 0.6, "optB88-vdW": 0.56, "HSE06-D3(BJ)": 0.64, "spread": "0.10 eV (15%)"}, "top_eV": {"r²SCAN+rVV10": -0.41, "rev-vdW-DF2": -0.31, "optB88-vdW": -0.62, "HSE06-D3(BJ)": -0.51, "spread": "0.31 eV (76%)"}, "reaction_energy_with_the_by_product_in_the_gas_eV": {"r²SCAN+rVV10": -0.2, "rev-vdW-DF2": -0.15, "optB88-vdW": -0.4, "HSE06-D3(BJ)": -0.35, "spread": "0.25 eV (125%)"}, "the_same_with_the_product_settled_to_a_lower_form_which_the_rates_do_not_use_eV": {"r²SCAN+rVV10": -0.67, "rev-vdW-DF2": -0.5, "optB88-vdW": -0.65, "HSE06-D3(BJ)": -0.72, "spread": "0.22 eV (33%)"}, "desorption_barrier_of_the_by_product_eV": {"r²SCAN+rVV10": 0.34, "rev-vdW-DF2": 0.31, "optB88-vdW": 0.4, "HSE06-D3(BJ)": 0.37, "spread": "0.09 eV (26%)"}, "vibrations": "calculated", "log10_prefactor_per_second_at_400_C": 13.3, "notes_on_the_results": {"doubts": ["Another proposed path, which might be lower, came to nothing in DFT."]}}, "log10_rate_of_the_fastest_reaction_per_site_per_second": {"r²SCAN+rVV10": [3.1, 2.3, 1.8], "rev-vdW-DF2": [2.2, 1.6, 1.2], "optB88-vdW": [4.1, 3.7, 3.1], "HSE06-D3(BJ)": [3.8, 3.0, 2.4], "spread": [1.9, 2.1, 1.9]}, "other_reactions": [{"equation": "MoCl₅ → MoCl₄* + Cl*", "no_result": "DFT followed it, but its top, its product or its rate was unsound, so its values are left out. As calculated it wasn't clearly faster than those that are given, though it might be."}]}}, "inhibitor_on_the_clean_surfaces": {"Cu(111)": {"cell": "0.88 nm², 64 atoms before the gas, 4×4 k-points and 510 eV", "whole_molecule": {"held_by": "no bond or hydrogen bond, going by distances", "shortest_distances_Å": {"its N to the face's Cu": 2.35}, "its_most_stretched_bond": "Si–N, by 3%", "bader_charge_of_the_bound_molecule_e": 0.01, "binding_energy_eV": {"r²SCAN+rVV10": -1.16, "rev-vdW-DF2": -0.77, "optB88-vdW": -0.94, "spread": "0.39 eV (34%)"}, "vibrations": "calculated", "desorption": {"log10_prefactor_per_second_at_400_C": 19.4, "log10_rate_constant_per_second": {"r²SCAN+rVV10": [9.4, 11.7, 13.0], "rev-vdW-DF2": ["at once", "at once", "at once"], "optB88-vdW": [11.5, "at once", "at once"]}}}, "fastest_reaction_by_r²SCAN+rVV10_at_400_C": {"equation": "SiMe₂(NMe₂)₂ → C₆H₁₇N₂Si* + H*, by C–H scission", "doubts": ["Some of these results are doubtful; see the notes after them."], "sort": "scission of one of its C–H bonds", "lengths_at_its_top_Å": {"C–H, parting": 1.96}, "bader_charge_of_the_gas's_atoms_at_its_end_e": -0.38, "barrier_eV": {"r²SCAN+rVV10": 1.09, "rev-vdW-DF2": 0.92, "optB88-vdW": 0.98, "spread": "0.17 eV (16%)"}, "top_eV": {"r²SCAN+rVV10": -0.06, "rev-vdW-DF2": 0.15, "optB88-vdW": 0.04, "spread": "0.21 eV"}, "reaction_energy_eV": {"r²SCAN+rVV10": -0.47, "rev-vdW-DF2": -0.07, "optB88-vdW": -0.18, "spread": "0.40 eV (85%)"}, "vibrations": "calculated", "log10_prefactor_per_second_at_400_C": 15.0, "notes_on_the_results": {"doubts": ["By r²SCAN+rVV10 at 400 °C its H could return within a second, so its rate holds only if that H is carried off.", "Its reaction energy is that of a lower form of the product, to which no way was calculated."]}}, "log10_rate_of_the_fastest_reaction_per_site_per_second": {"r²SCAN+rVV10": [1.5, 1.2, 1.1], "rev-vdW-DF2": [-0.6, -0.4, -0.3], "optB88-vdW": [0.5, 0.4, 0.4], "spread": [2.1, 1.6, 1.4]}, "other_reactions": [{"equation": "SiMe₂(NMe₂)₂ → SiMe₂(NMe₂)* + NMe₂*", "doubts": ["Some of these results are doubtful; see the notes after them."], "r²SCAN+rVV10": {"top_eV": 0.23, "reaction_energy_eV": -0.65}, "notes_on_the_results": {"doubts": ["At 400 °C its product mostly falls back.", "Another proposed path, which might be lower, came to nothing in DFT.", "On its path the molecule comes near its periodic image, so the values include that contact.", "Its reaction energy is that of a lower form of the product, to which no way was calculated."]}}]}, "SiO₂": {"cell": "1.45 nm², 101 atoms before the gas, 1×1 k-points and 540 eV", "whole_molecule": {"held_by": "2 hydrogen bonds between its N and the face's H", "shortest_distances_Å": {"its N to the face's H": 1.6}, "bader_charge_of_the_bound_molecule_e": 0.17, "binding_energy_eV": {"r²SCAN+rVV10": -1.3, "rev-vdW-DF2": -1.23, "optB88-vdW": -1.45, "HSE06-D3(BJ)": -1.28, "ωB97M-V": -1.21, "spread": "0.24 eV (18%)"}, "vibrations": "calculated", "desorption": {"log10_prefactor_per_second_at_400_C": 20.0, "log10_rate_constant_per_second": {"r²SCAN+rVV10": [8.5, 11.1, 12.7], "rev-vdW-DF2": [9.1, 11.5, 13.1], "optB88-vdW": [7.0, 9.9, 11.8], "HSE06-D3(BJ)": [8.6, 11.2, 12.8], "ωB97M-V": [9.3, 11.7, 13.2], "spread": [2.3, 1.8, 1.4]}}}, "fastest_reaction_by_r²SCAN+rVV10_at_400_C": {"equation": "O–H* + SiMe₂(NMe₂)₂ → O–SiMe₂(NMe₂)* + HNMe₂", "sort": "exchange of its NMe₂ with the face's O–H", "lengths_at_its_top_Å": {"O–H, parting": 1.95, "H–N, forming": 1.02, "Si–O, forming": 2.2}, "barrier_eV": {"r²SCAN+rVV10": 0.5, "rev-vdW-DF2": 0.55, "optB88-vdW": 0.45, "HSE06-D3(BJ)": 0.6, "ωB97M-V": 0.35, "spread": "0.25 eV (50%)"}, "top_eV": {"r²SCAN+rVV10": -0.8, "rev-vdW-DF2": -0.68, "optB88-vdW": -0.99, "HSE06-D3(BJ)": -0.69, "ωB97M-V": -0.86, "spread": "0.31 eV (39%)"}, "desorption_barrier_of_the_by_product_eV": {"r²SCAN+rVV10": 0.41, "rev-vdW-DF2": 0.37, "optB88-vdW": 0.54, "HSE06-D3(BJ)": 0.41, "ωB97M-V": 0.45, "spread": "0.17 eV (41%)"}, "vibrations": "calculated", "log10_prefactor_per_second_at_400_C": 11.3}, "log10_rate_of_the_fastest_reaction_per_site_per_second": {"r²SCAN+rVV10": [2.3, 1.0, 0.1], "rev-vdW-DF2": [1.2, 0.1, -0.6], "optB88-vdW": [4.1, 2.4, 1.3], "HSE06-D3(BJ)": [1.2, 0.1, -0.6], "ωB97M-V": [2.9, 1.4, 0.5], "spread": [2.9, 2.3, 1.9]}}}, "inhibitor_layers": {"Cu(111)": {"form": "a layer of SiC₆H₁₇N₂ from SiMe₂(NMe₂)₂, held by C–Cu bonds (SiMe₂(NMe₂)₂ → SiC₆H₁₇N₂* + ½ H₂)", "molecules_in_the_cell": 3, "molecules_per_nm2": 2.0, "height_Å": 6.1, "bonds_to_the_face": {"C–Cu": {"for_each_molecule": 1.7, "mean_Å": 2.16}, "N–Cu": {"for_each_molecule": 0.7, "mean_Å": 2.19}}, "share_of_the_face_hidden_from_above": 0.95, "widest_opening_from_above_Å": 1.1, "widest_opening_with_one_missing_Å": 5.5, "energy_of_adding_the_first_eV": {"r²SCAN+rVV10": -0.42, "rev-vdW-DF2": 0.03, "optB88-vdW": -0.05, "spread": "0.45 eV (107%)"}, "notes_on_the_results": {"doubts": ["By r²SCAN+rVV10 this form wouldn't be taken up in 100 s at 100 Pa and then stay for a second, between 100 and 300 °C, so the layer may not form.", "At 200 °C, with the inhibitor at 100 Pa and what it gives off at 0.1 Pa, this layer's free energy is about 1.4 eV a cell above that of the clean face, by r²SCAN+rVV10 and a lone molecule's thermal terms. So it would fill only with more of the inhibitor, or less of that gas."]}}, "SiO₂": {"form": "a layer of SiC₄H₁₂N from SiMe₂(NMe₂)₂, held by Si–O bonds, in place of some of the face's H (SiMe₂(NMe₂)₂ + H* → SiC₄H₁₂N* + C₂H₇N)", "molecules_in_the_cell": 3, "molecules_per_nm2": 2.1, "height_Å": 3.8, "bonds_to_the_face": {"Si–O": {"for_each_molecule": 1.0, "mean_Å": 1.68}}, "share_of_the_face_hidden_from_above": 0.74, "widest_opening_from_above_Å": 4.0, "widest_opening_with_one_missing_Å": 6.1, "face's_protons_left_in_the_cell": {"O–H": 3}, "energy_of_adding_the_first_eV": {"r²SCAN+rVV10": -1.47, "rev-vdW-DF2": -1.4, "optB88-vdW": -1.56, "HSE06-D3(BJ)": -1.49, "ωB97M-V": -1.41, "spread": "0.16 eV (11%)"}, "loss_by_heat": {"equation": "C₄H₁₂NOSi* + H* → C₄H₁₃NOSi", "doubts": ["Some of these results are doubtful; see the notes after them."], "top_eV": {"r²SCAN+rVV10": 2.06, "rev-vdW-DF2": 1.89, "optB88-vdW": 1.96, "HSE06-D3(BJ)": 2.03, "ωB97M-V": 2.03, "spread": "0.17 eV (8%)"}, "reaction_energy_with_the_by_product_in_the_gas_eV": {"r²SCAN+rVV10": 2.52, "rev-vdW-DF2": 2.26, "optB88-vdW": 2.59, "HSE06-D3(BJ)": 2.54, "ωB97M-V": 2.56, "spread": "0.33 eV (13%)"}, "vibrations": "calculated", "log10_rate_per_molecule_per_second": {"r²SCAN+rVV10": [-6.6, -2.2, 0.6], "rev-vdW-DF2": [-4.9, -0.9, 1.7], "optB88-vdW": [-5.7, -1.5, 1.2], "HSE06-D3(BJ)": [-6.3, -2.0, 0.8], "ωB97M-V": [-6.3, -1.9, 0.8], "spread": [1.7, 1.3, 1.1]}, "notes_on_the_results": {"doubts": ["Another proposed path, which might be lower, came to nothing in DFT.", "A path with a saddle 0.22 eV lower was passed over, for its poorer product or its other stages.", "The layer is crowded, in that its weakest molecule gains 0.5 eV less than a lone one in r²SCAN+rVV10. Any one molecule's loss can relieve that, so a fast loss may only thin the layer."]}}, "loss_by_H₂": {"equation": "C₄H₁₂NSi* + H₂ → C₄H₁₃NSi + H*", "doubts": ["Some of these results are doubtful; see the notes after them."], "top_eV": {"r²SCAN+rVV10": 2.58, "rev-vdW-DF2": 2.46, "optB88-vdW": 2.59, "HSE06-D3(BJ)": 2.54, "ωB97M-V": 2.76, "spread": "0.30 eV (12%)"}, "reaction_energy_with_the_by_product_in_the_gas_eV": {"r²SCAN+rVV10": 1.38, "rev-vdW-DF2": 1.21, "optB88-vdW": 1.52, "HSE06-D3(BJ)": 1.34, "ωB97M-V": 1.49, "spread": "0.31 eV (22%)"}, "vibrations": "calculated", "log10_rate_per_molecule_per_second": {"r²SCAN+rVV10": [-21.8, -16.1, -12.6], "rev-vdW-DF2": [-20.7, -15.3, -11.9], "optB88-vdW": [-21.9, -16.3, -12.7], "HSE06-D3(BJ)": [-21.4, -15.9, -12.3], "ωB97M-V": [-23.6, -17.5, -13.7], "spread": [2.9, 2.2, 1.8]}, "notes_on_the_results": {"doubts": ["The layer is crowded, in that its weakest molecule gains 0.5 eV less than a lone one in r²SCAN+rVV10. Any one molecule's loss can relieve that, so a fast loss may only thin the layer."]}}}}, "precursor_on_a_full_layer": {"Cu(111)": "It wasn't calculated, since this layer isn't shown to stay at any of these temperatures, by any of the methods.", "SiO₂": {"note": "These take the layer as given, though r²SCAN+rVV10 doesn't show it to stay at 550 °C.", "cell": "1.45 nm², with 152 atoms in the slab and its layer, 1×1 k-points and a cutoff of 540 eV", "not_searched": ["The clean face's reaction MoCl₅ → MoCl₄* + Cl* wasn't searched here."], "whole_molecule": {"held_by": "bonding of its Mo to an inhibitor's N", "shortest_distances_Å": {"its Mo to an inhibitor's N": 2.49}, "height_of_its_Mo_above_the_undisturbed_layer's_highest_heavy_atom_Å": 2.3, "bader_charge_of_the_bound_molecule_e": -0.22, "binding_energy_eV": {"r²SCAN+rVV10": -0.99, "rev-vdW-DF2": -0.85, "optB88-vdW": -1.03, "HSE06-D3(BJ)": -0.94, "spread": "0.18 eV (18%)"}, "vibrations": "estimated", "desorption": {"log10_prefactor_per_second_at_400_C": 18.2, "log10_rate_constant_per_second": {"r²SCAN+rVV10": [8.9, 11.0, 12.3], "rev-vdW-DF2": [10.3, 12.1, 13.2], "optB88-vdW": [8.5, 10.7, 12.1], "HSE06-D3(BJ)": [9.5, 11.5, 12.7], "spread": [1.8, 1.4, 1.1]}}}, "fastest_reaction_by_r²SCAN+rVV10_at_400_C": {"equation": "O–H* + MoCl₅ → O–MoCl₄* + HCl", "sort": "exchange of its Cl with the face's O–H", "lengths_at_its_top_Å": {"O–H, parting": 1.29, "H–Cl, forming": 1.5, "Mo–O, forming": 1.99}, "barrier_eV": {"r²SCAN+rVV10": 1.15, "rev-vdW-DF2": 1.25, "optB88-vdW": 1.16, "HSE06-D3(BJ)": 1.3, "spread": "0.15 eV (13%)"}, "top_eV": {"r²SCAN+rVV10": 0.15, "rev-vdW-DF2": 0.4, "optB88-vdW": 0.13, "HSE06-D3(BJ)": 0.37, "spread": "0.27 eV (180%)"}, "desorption_barrier_of_the_by_product_eV": "The products lie under 0.1 eV higher apart than where the path ended, which may be a strained state.", "vibrations": "calculated and from the clean face and estimated", "log10_prefactor_per_second_at_400_C": 13.2}, "log10_rate_of_the_fastest_reaction_per_site_per_second": {"r²SCAN+rVV10": [-2.7, -2.4, -2.1], "rev-vdW-DF2": [-5.0, -4.2, -3.6], "optB88-vdW": [-2.4, -2.2, -2.0], "HSE06-D3(BJ)": [-4.7, -3.9, -3.4], "spread": [2.6, 2.0, 1.6]}, "other_reactions": [{"equation": "O–[C₄H₁₂NSi]* + MoCl₅ → O–MoCl₄* + [C₄H₁₂NSi]Cl, where the inhibitor's group is in square brackets", "r²SCAN+rVV10": {"top_eV": 1.5}}]}}, "precursor_on_a_layer_with_one_molecule_missing": {"Cu(111)": "It wasn't calculated, since this layer isn't shown to stay at any of these temperatures, by any of the methods.", "SiO₂": {"note": "These take the layer as given, though r²SCAN+rVV10 doesn't show it to stay at 550 °C.", "cell": "1.45 nm², with 135 atoms in the slab and its layer, 1×1 k-points and a cutoff of 540 eV", "not_searched": ["The clean face's reaction MoCl₅ → MoCl₄* + Cl* wasn't searched here."], "whole_molecule": {"held_by": "bonding of its Mo to an inhibitor's N", "shortest_distances_Å": {"its Mo to an inhibitor's N": 2.46}, "height_of_its_Mo_above_the_undisturbed_layer's_highest_heavy_atom_Å": 1.6, "bader_charge_of_the_bound_molecule_e": -0.17, "binding_energy_eV": {"r²SCAN+rVV10": -0.81, "rev-vdW-DF2": -0.68, "optB88-vdW": -0.85, "HSE06-D3(BJ)": -0.83, "spread": "0.17 eV (21%)"}, "vibrations": "estimated", "desorption": {"log10_prefactor_per_second_at_400_C": 17.6, "log10_rate_constant_per_second": {"r²SCAN+rVV10": [10.1, 11.8, 12.8], "rev-vdW-DF2": [11.3, 12.8, "at once"], "optB88-vdW": [9.7, 11.5, 12.6], "HSE06-D3(BJ)": [9.9, 11.7, 12.7], "spread": [1.6, 1.3, null]}}}, "fastest_reaction_by_r²SCAN+rVV10_at_400_C": {"equation": "O–H* + MoCl₅ → O–MoCl₄* + HCl", "sort": "exchange of its Cl with the face's O–H", "lengths_at_its_top_Å": {"O–H, parting": 1.42, "H–Cl, forming": 1.41, "Mo–O, forming": 2.04}, "barrier_eV": {"r²SCAN+rVV10": 0.82, "rev-vdW-DF2": 0.91, "optB88-vdW": 0.79, "HSE06-D3(BJ)": 0.88, "spread": "0.12 eV (15%)"}, "top_eV": {"r²SCAN+rVV10": 0.01, "rev-vdW-DF2": 0.23, "optB88-vdW": -0.06, "HSE06-D3(BJ)": 0.06, "spread": "0.29 eV"}, "reaction_energy_with_the_by_product_in_the_gas_eV": {"r²SCAN+rVV10": -0.09, "rev-vdW-DF2": 0.03, "optB88-vdW": -0.21, "HSE06-D3(BJ)": -0.17, "spread": "0.24 eV"}, "desorption_barrier_of_the_by_product_eV": {"r²SCAN+rVV10": 0.32, "rev-vdW-DF2": 0.3, "optB88-vdW": 0.38, "HSE06-D3(BJ)": 0.34, "spread": "0.08 eV (25%)"}, "vibrations": "calculated and from the clean face and estimated", "log10_prefactor_per_second_at_400_C": 13.2, "notes_on_the_results": {"doubts": ["The search met a form of the layer that lies 0.30 eV below the one that it was given, and its energies count from that."]}}, "log10_rate_of_the_fastest_reaction_per_site_per_second": {"r²SCAN+rVV10": [-0.7, -0.7, -0.6], "rev-vdW-DF2": [-2.8, -2.3, -2.0], "optB88-vdW": [0.1, -0.1, -0.2], "HSE06-D3(BJ)": [-1.1, -1.0, -0.9], "spread": [2.9, 2.2, 1.8]}, "other_reactions": [{"equation": "O–[C₄H₁₂NSi]* + MoCl₅ → O–MoCl₄* + [C₄H₁₂NSi]Cl, where the inhibitor's group is in square brackets", "r²SCAN+rVV10": {"top_eV": 1.42, "reaction_energy_with_the_by_product_in_the_gas_eV": 0.13}, "notes_on_the_results": {"doubts": ["The search met a form of the layer that lies 0.30 eV below the one that it was given, and its energies count from that."]}}], "notes_on_the_results": {"doubts": ["The search met a form of the layer that lies 0.30 eV below the one that it was given, and its energies count from that.", "The precursor binds less strongly here than on the full layer. That layer's pose was tried here too, less the missing molecule, and did worse than there."]}}}, "comparison": {"about": "These are calculated steps on ideal slabs, and no forecast of whether or where a film grows, even where the methods agree. A rule that we built on such steps called 22 of 50 published cases of selective deposition rightly (44%), where always saying “no selectivity” gets 25. What follows comes from the same states as the rates above. The precursor's uptake is how often an empty site gains it for at least a second. Where the bound molecule stays that long, every collision is assumed to count, less any that a calculated saddle before that state turns back. Otherwise it's the collisions times the chance of its likeliest reaction that leaves its central atom there. It has a range where a product can fall back or carry that atom off, or where the whole molecule, if it ignored its neighbours, would fill most sites but leaves within a second, as the further step that uses that state up takes a second or no time. Where r²SCAN+rVV10 has a by-product leave within that second, its calculated exit is the further step, and gives no range. By our own criterion the inhibitor stays where a lone molecule takes the layer's form within 100 s at 100 Pa, and then can't return to the gas within a second. A form that loses an H to a metal, or an acidic one to a bare metallic nitride's N or a metal's adsorbed O (whose hop to the metal is assumed), stays instead unless it's over 0.2 eV uphill in free energy, with that H adsorbed or gone as H₂ at 0.1 Pa, and always where we lack the H's energy. The layer is then taken to be complete, unless heat removes one of its molecules, or takes one over the top of a scission on a metal (other than a β hydrogen's), within a second, which may only thin it, and the precursor then has no rate. Nor has it where a form that wouldn't last crosses such a top, or loses one of two fragments other than H, sooner than it returns to the gas. Otherwise, where no form stays the surface is taken to be clean, though a few molecules may still break there, and where only another form does, whose layer wasn't calculated, the precursor has no rate. A layer is full by our own cut-off on what a further molecule gains, and a missing molecule's site is as it was before the inhibitor came. Further bonds, cross-links and reactions of a molecule's leftover ligands are left out, and only a few sorts of loss were searched. A form that has given off a by-product is assumed not to return, though on a hydroxylated oxide it might, by taking a neighbouring OH's proton.", "the_inhibitor's_fate": {"Cu(111)": {"r²SCAN+rVV10": ["doesn't stay", "doesn't stay", "doesn't stay"], "rev-vdW-DF2": ["doesn't stay", "doesn't stay", "doesn't stay"], "optB88-vdW": ["doesn't stay", "doesn't stay", "doesn't stay"]}, "SiO₂": {"r²SCAN+rVV10": ["stays", "stays", "thins or decomposes"], "rev-vdW-DF2": ["stays", "stays", "thins or decomposes"], "optB88-vdW": ["stays", "stays", "thins or decomposes"], "HSE06-D3(BJ)": ["stays", "stays", "thins or decomposes"], "ωB97M-V": ["stays", "stays", "thins or decomposes"]}}, "log10_of_the_precursor's_uptake_on_Cu(111)_over_that_on_SiO₂": {"without the inhibitor": {"r²SCAN+rVV10": [1.0, 1.8, 2.2], "rev-vdW-DF2": [2.0, 2.5, 1.9], "optB88-vdW": [0.0, 0.4, 0.3], "spread": [2.0, 2.1, 1.9]}}, "at_400_C": {"the inhibitor": "By r²SCAN+rVV10, on Cu(111) the inhibitor doesn't stay, and on SiO₂ it stays. On SiO₂ heat removes a better-held molecule of the layer in very roughly 10^2 s (C₄H₁₂NOSi* + H* → C₄H₁₃NOSi, +2.5 eV), which may only thin it, as it's crowded. What that leaves can differ from the calculated gap. On SiO₂ one more molecule would still lower the free energy, by up to 0.5 eV, so a real layer may be denser, and may block better. On SiO₂ each of its molecules keeps a reactive group on its Si, whose further reactions are left out.", "without the inhibitor": "By r²SCAN+rVV10, on Cu(111) the precursor binds by 3.8 eV and stays, and is assumed to be taken up at every collision, which is an upper limit, as any barrier on its way in is left out. On SiO₂ the precursor is taken up by reacting (O–H* + MoCl₅ → O–MoCl₄* + HCl), at about 10^2 s⁻¹. On SiO₂ that reaction may have an easier way than the one that is given, so the rate may be too low. Its calculated uptake is at least tenfold faster on Cu(111) by r²SCAN+rVV10 and rev-vdW-DF2, but within tenfold on the two by optB88-vdW. It's over 1 s⁻¹ on both by all 3 methods."}}, "run_times": {"about": "Measured hours of all the calculations that this pair draws on, most of which other records share. A card is a GPU.", "programs": ["dft", "dft", "PET-MAD-S 1.6.0", "simple-dftd3 1.7"], "r²SCAN+rVV10": {"core_hours": 1092.69}, "rev-vdW-DF2": {"core_hours": 66.02}, "optB88-vdW": {"core_hours": 69.96}, "HSE06-D3(BJ)": {"core_hours": 14.32, "card_hours": 0.23}, "ωB97M-V": {"core_hours": 26.1, "card_hours": 0.1}, "searches, and other runs": {"core_hours": 395.45, "card_hours": 0.15}}}